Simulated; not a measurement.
{"material": "amorphous SiO₂/largely crystalline HfO₂ with an oxide layer of 75% W and 25% Mo", "family": "dipole layers between amorphous silica and largely crystalline hafnia", "design": {"dopant": "W", "codopant": "Mo", "share": 25}, "added_cations_1e14_per_cm2": {"Mo": 1.81, "W": 5.44}, "method": "Learned potentials made this structure. NEP89 quenched the two films, and PET-MAD relaxed them, and then, with every mass set to 25 u, melted the middle of the stack at 5000 K, held it at 3200 K for 4.5 ps, cooled it to 1400 K in 9 ps and then to 100 K, and relaxed it. r²SCAN at 500 eV (PAW, Γ point, dipole correction) then relaxed it for up to 12 steps, towards 0.12 eV/Å. Atoms tagged 0 stayed where the potentials put them, and those tagged 2 moved as one body. The undoped stacks' and crystalline oxides' values were calculated beforehand in the DFT code, with the same PAW files. A threshold shift is the vacuum step of a blank, which is the same stack with a layer of HfO₂, less this stack's.", "check_against_measurements": "This method missed its check: for six elements, differences between mean shifts were 0.32 V off, where 0.25 was allowed and predicting no change gives 0.44. That supports a large change's direction, and not its size. The other quantities are unchecked. No measured shift was compared for Mo. No measured shift was compared for W.", "limits": "There is no silicon channel, gate metal or fixed charge, and the layer was put at the interface by hand. The potentials have no explicit long-range electrostatics. PET-MAD's energies favour large dipoles more than r²SCAN's do, so it probably exaggerates differences between layers. The slab's free faces can set its gap. The melt's height is fixed by an assumed volume for each oxide, which the added thickness mostly repeats.", "note": "This is one small glass. Its step scatters from glass to glass by 0.6 to 1.2 V, depending on the layer, so only the mean of many is a prediction. A state's shares are as the DFT code divides it among the atoms, and another division would give other shares.", "zero_of_the_shifts": "The blank only adds HfO₂ to HfO₂, which should shift nothing, yet its vacuum step lies 0.26 ± 0.05 V from that of the stack with no layer, for an unknown cause. So the zero of these shifts is unsure by about that much, and those from the blank were mostly more negative than the measured ones. This layer's mean shift is negative from the blank and positive from the stack with no layer, so the calculation doesn't show which way it moves a threshold.", "threshold_shift_of_all_cells_V": {"mean": -0.197, "standard_error": 0.074, "cells": 125, "mean_from_the_stack_with_no_layer": 0.069}, "r2SCAN": {"vacuum_step_hafnia_less_silica_eV": -0.851, "slab_gap_eV": 2.317, "highest_filled_state_shares": {"Si": 0.0, "O": 0.95, "Hf": 0.05, "W": 0.0, "Mo": 0.0}, "lowest_empty_state_shares": {"Si": 0.01, "O": 0.37, "Hf": 0.0, "W": 0.09, "Mo": 0.53}, "threshold_shift_V": -0.676, "largest_force_left_eV_per_angstrom": 0.083, "dopants": {"Mo": {"effective_coordination_number": 4.11, "oxygen_bond_angstrom": 1.786, "share_of_its_oxygens_on_Si": 0.33, "share_of_its_oxygens_on_Hf": 0.0}, "W": {"effective_coordination_number": 4.25, "oxygen_bond_angstrom": 1.814, "share_of_its_oxygens_on_Si": 0.17, "share_of_its_oxygens_on_Hf": 0.33}}, "Si_O_Si_bridges": 44, "oxygens_on_one_Si": 8, "O_O_bonds": 0}, "structure_from_the_learned_potentials": {"cell_angstrom": [10.5, 10.5, 31.0], "elements": "Si Si O O Si O Si O Si Si O O O O O O Si O O Si O O Si O O O O O Si O O O O Si O O Si Si O O Si O Si Si O O Si Si O O O O O O Si O O O O O O O Si O O Si O Si Si O O Si O O O Hf Hf O Hf Hf O Hf Hf O O O O O O Hf O O O O O O O O O Hf Hf O O O Hf Hf O O O Hf O O O O Hf O Hf O O Hf Hf O Hf Hf Hf Hf O O O O O Hf O Hf O O O O O Hf O O O Hf O O O O O O O O O W O O Mo O O O O Mo O W W O O O O W O W O O O W", "tags": "10101111000111100010000110110000000110011110001110101001110001100001000111221222111212212211122122212112111212222121112212112121112222112121112211111111111111111111111111111111", "positions_angstrom": [[9.487, 1.744, 11.875], [3.743, 7.962, 6.282], [4.808, 8.175, 11.755], [6.683, 7.696, 8.177], [9.698, 2.296, 17.481], [1.187, 7.764, 9.647], [7.975, 9.775, 10.875], [2.738, 5.649, 9.359], [7.82, 4.75, 7.335], [2.595, 2.684, 7.612], [5.491, 1.182, 6.448], [4.802, 9.875, 13.66], [5.872, 2.211, 18.214], [4.947, 0.214, 11.016], [7.044, 9.562, 12.206], [7.615, 5.301, 8.854], [2.109, 6.927, 8.592], [10.08, 1.79, 8.448], [6.377, 6.546, 10.65], [6.416, 6.373, 9.062], [4.412, 10.348, 8.41], [3.906, 3.559, 7.931], [4.159, 0.345, 6.874], [9.324, 2.018, 15.927], [9.466, 6.526, 13.501], [9.396, 4.462, 7.172], [4.725, 5.54, 12.444], [6.889, 9.713, 9.665], [6.806, 7.455, 6.565], [1.114, 6.364, 7.46], [6.284, 1.548, 8.945], [2.072, 2.208, 9.048], [2.573, 7.153, 5.43], [4.028, 4.717, 9.052], [5.128, 5.672, 8.399], [0.37, 1.909, 11.034], [10.423, 8.782, 9.494], [6.64, 1.864, 7.379], [7.368, 5.939, 6.31], [9.932, 3.886, 17.574], [8.695, 1.282, 14.661], [8.64, 3.119, 12.036], [5.403, 9.63, 12.159], [9.496, 8.738, 6.637], [3.752, 9.564, 5.982], [1.523, 3.654, 6.938], [4.612, 3.988, 11.999], [0.721, 1.389, 9.523], [4.343, 3.941, 10.425], [0.493, 5.216, 5.242], [8.581, 9.686, 21.232], [6.892, 3.44, 7.102], [8.574, 0.762, 10.98], [9.544, 8.254, 8.198], [1.056, 6.641, 5.868], [8.611, 1.805, 18.546], [9.261, 8.791, 10.662], [0.678, 10.248, 9.481], [3.296, 7.754, 7.846], [2.926, 1.389, 6.721], [8.011, 1.134, 6.982], [7.404, 2.098, 14.12], [5.638, 6.814, 12.056], [10.473, 7.84, 5.685], [5.292, 7.533, 5.95], [9.605, 1.288, 6.954], [10.063, 10.273, 6.572], [5.588, 0.197, 9.501], [0.107, 3.94, 6.234], [7.954, 8.522, 6.095], [10.096, 2.412, 5.846], [7.352, 3.282, 13.018], [3.307, 9.54, 21.579], [6.329, 0.686, 20.241], [1.954, 4.089, 23.941], [8.674, 0.588, 25.323], [7.22, 2.507, 19.896], [4.672, 7.593, 23.747], [3.427, 0.59, 25.332], [6.088, 2.339, 24.222], [0.56, 5.826, 22.053], [1.748, 9.161, 20.318], [1.956, 2.43, 20.519], [9.925, 4.092, 23.737], [0.88, 0.621, 20.277], [9.924, 0.59, 23.74], [4.723, 2.343, 25.699], [5.828, 9.313, 21.999], [4.673, 0.593, 23.744], [0.841, 5.84, 24.222], [0.787, 6.724, 15.828], [5.789, 5.838, 22.114], [0.598, 2.403, 22.131], [9.922, 7.591, 23.738], [1.953, 7.592, 23.942], [8.535, 5.779, 21.865], [9.971, 2.342, 25.697], [7.531, 9.341, 25.746], [7.53, 5.836, 25.751], [6.87, 9.129, 20.074], [6.088, 9.34, 24.224], [5.783, 0.091, 16.529], [3.667, 1.19, 19.767], [2.28, 2.34, 25.758], [9.612, 7.604, 21.589], [9.874, 0.627, 21.655], [1.904, 5.772, 18.227], [2.282, 9.34, 25.757], [0.532, 9.292, 22.088], [3.426, 7.59, 25.334], [7.203, 0.59, 23.931], [4.673, 4.097, 23.747], [1.953, 0.59, 23.944], [3.295, 5.831, 21.89], [0.84, 2.339, 24.226], [1.862, 1.902, 15.081], [7.019, 5.858, 20.423], [5.835, 2.369, 22.11], [9.972, 9.336, 25.697], [8.677, 7.586, 25.323], [9.718, 4.12, 21.562], [7.53, 2.337, 25.746], [4.694, 0.674, 21.631], [4.355, 7.615, 21.615], [0.839, 9.339, 24.226], [1.889, 5.789, 20.4], [7.203, 4.09, 23.932], [2.983, 7.542, 20.083], [9.662, 6.68, 18.065], [3.299, 2.293, 21.981], [7.2, 7.588, 23.939], [3.426, 4.09, 25.333], [9.972, 5.837, 25.694], [8.676, 4.087, 25.322], [8.646, 2.286, 21.374], [5.688, 7.458, 20.14], [4.723, 5.84, 25.709], [8.484, 4.389, 19.708], [2.28, 5.84, 25.753], [4.501, 4.072, 21.647], [0.654, 4.025, 20.174], [3.134, 4.075, 20.1], [4.725, 9.342, 25.703], [6.086, 5.837, 24.23], [3.388, 7.557, 16.556], [9.709, 1.136, 13.385], [0.724, 3.966, 13.709], [8.033, 7.843, 15.478], [8.097, 10.361, 15.178], [3.423, 3.325, 12.926], [3.335, 7.516, 13.944], [2.773, 4.631, 15.611], [6.674, 7.102, 13.267], [8.697, 5.326, 17.779], [2.702, 9.85, 15.47], [7.027, 5.818, 18.276], [2.18, 3.412, 14.317], [3.375, 1.132, 17.174], [5.948, 4.073, 20.21], [7.595, 9.204, 17.948], [0.506, 7.554, 20.182], [8.055, 6.361, 14.363], [8.174, 7.555, 20.171], [2.226, 6.187, 16.555], [4.761, 0.813, 18.258], [1.746, 9.596, 18.204], [0.714, 1.644, 17.69], [5.632, 8.192, 15.685], [5.947, 3.132, 12.24], [1.537, 0.185, 16.818], [7.372, 4.712, 13.721], [3.998, 8.715, 14.948], [0.168, 10.077, 16.005], [8.4, 5.347, 15.951], [5.077, 9.618, 18.786], [7.058, 9.33, 16.279]]}, "structure_after_r2SCAN": {"cell_angstrom": [10.5, 10.5, 31.0], "elements": "Si Si O O Si O Si O Si Si O O O O O O Si O O Si O O Si O O O O O Si O O O O Si O O Si Si O O Si O Si Si O O Si Si O O O O O O Si O O O O O O O Si O O Si O Si Si O O Si O O O Hf Hf O Hf Hf O Hf Hf O O O O O O Hf O O O O O O O O O Hf Hf O O O Hf Hf O O O Hf O O O O Hf O Hf O O Hf Hf O Hf Hf Hf Hf O O O O O Hf O Hf O O O O O Hf O O O Hf O O O O O O O O O W O O Mo O O O O Mo O W W O O O O W O W O O O W", "tags": "10101111000111100010000110110000000110011110001110101001110001100001000111221222111212212211122122212112111212222121112212112121112222112121112211111111111111111111111111111111", "positions_angstrom": [[9.532, 1.837, 11.819], [3.743, 7.962, 6.282], [4.835, 8.298, 11.728], [6.683, 7.696, 8.177], [9.969, 2.732, 17.389], [1.193, 7.767, 9.642], [8.008, 9.832, 10.864], [2.733, 5.642, 9.351], [7.82, 4.75, 7.335], [2.595, 2.684, 7.612], [5.491, 1.182, 6.448], [4.904, 10.052, 13.65], [6.113, 2.646, 18.09], [4.978, 0.304, 11.008], [7.087, 9.662, 12.201], [7.615, 5.301, 8.854], [2.109, 6.927, 8.592], [10.08, 1.79, 8.448], [6.387, 6.602, 10.648], [6.416, 6.373, 9.062], [4.412, 10.348, 8.41], [3.906, 3.559, 7.931], [4.159, 0.345, 6.874], [9.624, 2.401, 15.835], [9.554, 6.943, 13.388], [9.396, 4.462, 7.172], [4.718, 5.671, 12.426], [6.906, 9.735, 9.664], [6.806, 7.455, 6.565], [1.114, 6.364, 7.46], [6.284, 1.548, 8.945], [2.072, 2.208, 9.048], [2.573, 7.153, 5.43], [4.028, 4.717, 9.052], [5.128, 5.672, 8.399], [0.418, 1.948, 10.994], [10.432, 8.787, 9.492], [6.64, 1.864, 7.379], [7.368, 5.939, 6.31], [10.16, 4.333, 17.435], [8.894, 1.61, 14.659], [8.692, 3.217, 11.9], [5.451, 9.739, 12.153], [9.496, 8.738, 6.637], [3.752, 9.564, 5.982], [1.523, 3.654, 6.938], [4.675, 4.112, 12.003], [0.732, 1.384, 9.506], [4.386, 3.979, 10.434], [0.493, 5.216, 5.242], [8.79, 10.149, 21.162], [6.892, 3.44, 7.102], [8.625, 0.81, 10.965], [9.544, 8.254, 8.198], [1.056, 6.641, 5.868], [8.858, 2.256, 18.436], [9.274, 8.825, 10.655], [0.691, 10.248, 9.454], [3.296, 7.754, 7.846], [2.926, 1.389, 6.721], [8.011, 1.134, 6.982], [7.595, 2.433, 14.159], [5.652, 6.935, 12.051], [10.473, 7.84, 5.685], [5.292, 7.533, 5.95], [9.605, 1.288, 6.954], [10.063, 10.273, 6.572], [5.593, 0.205, 9.497], [0.107, 3.94, 6.234], [7.954, 8.522, 6.095], [10.096, 2.412, 5.846], [7.498, 3.52, 12.963], [3.53, 9.993, 21.508], [6.528, 1.154, 20.141], [2.152, 4.539, 23.885], [8.872, 1.038, 25.267], [7.453, 2.952, 19.767], [4.87, 8.044, 23.692], [3.625, 1.04, 25.277], [6.286, 2.79, 24.167], [0.76, 6.277, 21.996], [1.962, 9.603, 20.273], [2.169, 2.871, 20.467], [10.123, 4.543, 23.681], [1.098, 1.064, 20.231], [10.122, 1.041, 23.685], [4.921, 2.794, 25.643], [6.043, 9.769, 21.932], [4.871, 1.044, 23.689], [1.039, 6.29, 24.167], [0.95, 7.072, 15.781], [6.002, 6.282, 22.046], [0.799, 2.847, 22.075], [10.12, 8.042, 23.682], [2.151, 8.042, 23.887], [8.742, 6.197, 21.785], [10.169, 2.793, 25.641], [7.729, 9.791, 25.691], [7.729, 6.286, 25.696], [7.078, 9.572, 20.04], [6.286, 9.79, 24.169], [6.01, 0.458, 16.489], [3.897, 1.665, 19.701], [2.479, 2.791, 25.702], [9.829, 8.041, 21.532], [10.089, 1.072, 21.603], [1.992, 6.106, 18.198], [2.48, 9.791, 25.702], [0.734, 9.736, 22.03], [3.624, 8.041, 25.279], [7.401, 1.04, 23.875], [4.871, 4.548, 23.691], [2.151, 1.041, 23.889], [3.505, 6.273, 21.851], [1.038, 2.79, 24.17], [2.005, 2.091, 15.096], [7.227, 6.302, 20.355], [6.038, 2.81, 22.063], [10.17, 9.787, 25.641], [8.875, 8.037, 25.268], [9.929, 4.55, 21.509], [7.728, 2.788, 25.69], [4.906, 1.134, 21.576], [4.564, 8.055, 21.558], [1.038, 9.79, 24.17], [2.097, 6.23, 20.368], [7.401, 4.541, 23.877], [3.187, 7.969, 20.038], [9.83, 7.111, 17.959], [3.503, 2.732, 21.928], [7.398, 8.038, 23.883], [3.624, 4.54, 25.278], [10.17, 6.288, 25.638], [8.874, 4.538, 25.266], [8.862, 2.724, 21.26], [5.902, 7.896, 20.086], [4.921, 6.291, 25.653], [8.705, 4.835, 19.593], [2.478, 6.291, 25.698], [4.72, 4.516, 21.594], [0.86, 4.458, 20.127], [3.35, 4.522, 20.06], [4.923, 9.793, 25.648], [6.284, 6.288, 24.174], [3.545, 7.795, 16.601], [9.822, 1.34, 13.346], [0.806, 4.107, 13.7], [8.114, 8.182, 15.351], [8.335, 10.707, 15.233], [3.492, 3.442, 12.927], [3.503, 7.698, 14.011], [2.83, 4.869, 15.568], [6.642, 7.276, 13.282], [8.882, 5.74, 17.704], [2.879, 10.111, 15.491], [7.224, 6.256, 18.185], [2.278, 3.611, 14.317], [3.635, 1.527, 17.1], [6.178, 4.503, 20.15], [7.809, 9.544, 17.919], [0.707, 8.0, 20.12], [8.174, 6.669, 14.277], [8.383, 8.0, 20.131], [2.346, 6.465, 16.526], [4.999, 1.244, 18.216], [2.021, 10.044, 18.204], [0.974, 2.086, 17.648], [5.767, 8.516, 15.786], [6.044, 3.336, 12.29], [1.759, 0.585, 16.787], [7.647, 4.99, 13.542], [4.145, 8.937, 14.993], [0.352, 10.432, 16.09], [8.548, 5.693, 15.85], [5.288, 10.047, 18.758], [7.245, 9.668, 16.267]]}, "run_times": ["melt and quench of 2 cells with the learned potential PET-MAD, 64 runs (176 atoms): 2,081 to 5,469 s each on 4 vCPUs (AMD EPYC, Intel Xeon).", "r²SCAN relaxation, 127 runs (176 atoms): 154 to 815 s each on 16 vCPUs (AMD EPYC, Intel Xeon).", "HSE06 single point, 4 runs (176 atoms): 682 to 804 s each on 16 vCPUs (AMD EPYC, Intel Xeon)."]}